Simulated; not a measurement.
{"series": "Planar faults in fcc Co", "what_changes": "the fault or slip", "about": "These values are gathered from the members' own records, and the series may have further members that aren't given here. A pair of members is compared in the methods that have both. The methods disagree on it if two put it in opposite orders, each by more than any stated margin, and it's otherwise too close to tell if one is within that margin. Signs are counted likewise. A percentage is null where the mean size is within the margin. Agreement between methods doesn't show that they're right.", "quantities": [{"quantity": "the fault's energy, in mJ/m²", "methods_and_checks": ["Against measured intrinsic faults in eight fcc metals, three of them from compilations, the median error was 7% (11 mJ/m²) in r²SCAN, 9% in PBEsol and 21% in RPBE. Other stackings weren't checked, nor any hcp metal but Co."], "members": [{"member": "coherent twin boundary on (1 1 1)"}, {"member": "extrinsic stacking fault on (1 1 1)"}, {"member": "inclusion of four hexagonally stacked layers on (1 1 1)"}, {"member": "intrinsic stacking fault on (1 1 1)"}, {"member": "twin lamella three spacings thick on (1 1 1)"}]}]}